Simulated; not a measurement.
{"formula": "Li4Y3PuTe8", "space_group": "R-3m", "property": "relaxed structure and formation energy", "method": {"name": "r²SCAN+rVV10", "program": "dft", "known_error": "On compounds of Pa to Cm in our tests, with or without rVV10, it missed over 50 measured formation enthalpies by 0.07 to 0.08 eV per atom and 147 volumes by 2.2% on average."}, "notes": ["A learned potential took the relaxation's first steps, and DFT finished it. No distortion of lower symmetry was looked for, except any that an order of spins or orbitals brings, so the crystal may be unstable against one.", "The values with spin–orbit coupling rest on a further run, with no atom moved and the spins started along c. All the others leave it out. With Pa to Cm we haven't tested the coupling's effect on the formation energy against measurement, and it can differ much between functionals and between programs.", "The hull is built from a list of measured and predicted phases of these elements, in the same method. Most of those were relaxed by a learned potential and then loosely by DFT, which in a few left the potential's cell as it was.", "In our tests the cohesive energies of 22 transition metals missed by 0.4 eV per atom on average, and a compound carries its elements' errors in proportion.", "In our tests the cohesive energies of Th to Cm missed by up to 1 eV per atom.", "The density takes Pu's mass number as 244.", "A label such as Li1 counts that element's sites, in the structure's order.", "The formation energy is relative to bcc Li, hcp Y (ferromagnetic in r²SCAN+rVV10, unlike the real metal; the moments lower that metal by about 40 meV per Y atom), distorted δ-Pu (not its usual form, antiferromagnetic in r²SCAN+rVV10, unlike the real metal) and trigonal Te.", "Our list of phases has no other structure of this formula, so none was compared.", "A partly filled 5f shell has several states in r²SCAN, and a calculation can end in one that is up to 0.1 eV per atom above the lowest, with another gap and another ranking of the magnetic orders.", "The moments on plutonium are the spins alone, without the orbital moment, which opposes the spin and is usually as large or larger. The real moments on plutonium, and their order, may be quite different, or they may vanish. With five 5f electrons plutonium's real moment is about 1 μB at most, and with six it is zero, so a larger spin here doesn't mean a larger real moment.", "Plutonium has no stable isotope, so this crystal is radioactive.", "With moments on an open 5f shell, the gap in r²SCAN+rVV10 was typically one to two thirds of HSE06's in our tests, both without spin–orbit coupling, which may narrow them.", "r²SCAN+rVV10 can choose the wrong magnetic order, or give one to a crystal that really has none."], "caution": "Some of these results are doubtful; see the notes after them.", "values": {"formation_energy_eV_per_atom": -1.478, "energy_above_hull_meV_per_atom": 2, "cohesive_energy_eV_per_atom": 4.18, "band_gap_eV": 0.6, "density_g_per_cm3": 5.63, "volume_Å3_per_atom": 28.73, "magnetic_order": "ferromagnetic", "kind_of_order_is_decided_in_this_method": false, "net_moment_μB_per_formula_unit": 5.0, "formation_energy_with_spin_orbit_eV_per_atom": -1.466, "band_gap_with_spin_orbit_eV": 0.53, "dimensions_of_bonding": 3, "is_polar": false, "nearest_neighbours_Å": {"Li–Te": 3.01, "Y–Te": 3.08, "Pu–Te": 3.12}, "neighbours": {"Li1": "6 Te at 3.01 Å [LiTe₆ octahedron]", "Li2": "6 Te (2 at 3.04 and 4 at 3.05 Å) [LiTe₆ octahedron]", "Y": "6 Te at 3.08 Å [YTe₆ octahedron]", "Pu": "6 Te at 3.12 Å [PuTe₆ octahedron]", "Te1": "3 Li at 3.04 Å and 3 Y at 3.08 Å", "Te2": "3 Li (1 at 3.01 and 2 at 3.05 Å), 2 Y at 3.08 Å and 1 Pu at 3.12 Å"}, "lowest_mixture_of_other_formulas": [{"formula": "LiYTe2", "space_group": "R-3m", "share_of_atoms": 0.75, "formation_energy_eV_per_atom": -1.532, "structure_is_by_analogy": true}, {"formula": "Pu2Te3", "space_group": "Pnma", "share_of_atoms": 0.156, "formation_energy_eV_per_atom": -1.416, "structure_is_by_analogy": true}, {"formula": "Li2Te", "space_group": "Fm-3m", "share_of_atoms": 0.094, "formation_energy_eV_per_atom": -1.178, "structure_is_from": "the Materials Project"}], "energy_above_that_mixture_meV_per_atom": 2}, "structure": {"cell": {"a": 8.702, "c": 21.033}, "sites": [["Li", "3a", 0, 0, 0], ["Li", "9e", 0.5, 0, 0], ["Y", "9d", 0.5, 0, 0.5], ["Pu", "3b", 0, 0, 0.5], ["Te", "6c", 0, 0, 0.2516], ["Te", "18h", 0.1643, 0.8357, 0.0811]], "relaxed_in": "r²SCAN+rVV10", "before_relaxation": {"source": "a calculated one from the Alexandria database", "space_group": "R-3m", "cell": {"a": 8.72, "c": 21.165}, "sites": [["Li", "3a", 0, 0, 0], ["Li", "9e", 0.5, 0, 0], ["Y", "9d", 0.5, 0, 0.5], ["Pu", "3b", 0, 0, 0.5], ["Te", "6c", 0, 0, 0.2519], ["Te", "18h", 0.1649, 0.8351, 0.0811]]}}, "notes_on_the_results": {"notes": ["Another state ties with parallel spins, which are shown by convention.", "Through its 6 Te, Li1 shares edges with 6 Li and 6 Y, and corners with 6 Pu. Through its 6 Te, Li2 shares edges with 6 Li, 4 Y and 2 Pu, and corners with 6 Y. Through its 6 Te, Y shares edges with 6 Li, 4 Y and 2 Pu, and corners with 6 Li. Through its 6 Te, Pu shares edges with 6 Li and 6 Y, and corners with 6 Li.", "The magnetic order is undecided, since the lowest states are too close to rank with confidence.", "Whether the band gap is direct is left open, since the calculated cell is nearly 4 copies of a smaller one, whose bands it folds together.", "Spin–orbit coupling changes the gap by at most a third, and on average narrows the direct gaps by under a third of the least one, so the bands are taken not to be inverted by it."]}, "run_times": {"relaxation_and_ground_state": ["The learned potential PET-OMat, first guess at the structure, which DFT may not use (16 atoms): 8 s on 4 vCPUs (Intel Xeon).", "r²SCAN+rVV10 single point (16 atoms, 3×3×3 k-mesh, spin-polarised): 2.6 min on 4 vCPUs (Intel Xeon).", "r²SCAN+rVV10 single point, 15 runs (spin-polarised): from 27 s (16 atoms, 48 k-points, light settings) to 5.7 min (16 atoms, 8×8×8 k-mesh) on 16 vCPUs, summing to 26 min.", "r²SCAN+rVV10 single point (32 atoms, 60 k-points, spin-polarised): 32 min on 32 vCPUs (Intel Xeon).", "r²SCAN+rVV10 relaxation, 3 runs (spin-polarised): from 3.9 min (16 atoms, 108 k-points, 5 steps) to 12 min (16 atoms, 48 k-points, 10 steps) on 16 vCPUs, summing to 20 min.", "r²SCAN+rVV10 relaxation (32 atoms, 24 k-points, spin-polarised, 4 steps): 36 min on 32 vCPUs (Intel Xeon).", "r²SCAN+rVV10 relaxation, with its SCF unconverged (32 atoms, 24 k-points, spin-polarised): 20 min on 16 vCPUs (Intel Xeon).", "r²SCAN+rVV10 single point, with its SCF unconverged (32 atoms, 60 k-points, spin-polarised): 28 min on 16 vCPUs (Intel Xeon).", "r²SCAN+rVV10 single point with band energies, 4 runs (16 atoms, spin-polarised): from 63 s (96 k-points, bands at 15 k-points) to 1.8 min (3×3×3 k-mesh, bands at 18 k-points) on 16 vCPUs, summing to 5.2 min.", "r²SCAN+rVV10+SOC single point with band energies, 2 runs (16 atoms, 3×3×3 k-mesh): 4.2 min (bands at 18 k-points) and 79 min (with a search for the band edges over many further k-points) on 16 vCPUs.", "Together these used 85 vCPU-hours."]}}